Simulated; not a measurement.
{"formula": "HgSe", "space_group": "F-43m", "property": "the optical frequencies, with the atoms that move in each", "method": {"name": "lattice dynamics at Γ, starting from the crystal as relaxed in revPBE+D3", "program": "our DFT code", "run_in": "revPBE+D3", "as_run": ["Our DFT code calculated the vibrations at Γ by perturbation theory in revPBE+D3, for the relaxed crystal."], "in_general": "The harmonic frequencies at the zone centre of the primitive cell are calculated in the ground state's own method and magnetic order, for a metal or an insulator. They leave out the longitudinal shift, anharmonicity and the rest of the zone, so they can't show that a crystal is stable. Against 15 or more crystals' measurements, r²SCAN's and HSE06's highest frequency was typically 2 or 3% off, more if soft. Our DFT code gives the force constants, or VASP the forces on displaced atoms, from which our own scripts take them. The scripts impose the crystal's symmetry and the acoustic sum rule, and find the modes."}, "notes": ["Our DFT code calculated the vibrations at Γ by perturbation theory in revPBE+D3, for the relaxed crystal."], "structure": {"cell": {"a": 6.149}, "sites": [["Hg", "4a", 0, 0, 0], ["Se", "4c", 0.25, 0.25, 0.25]], "relaxed_in": "revPBE+D3", "starting_structure": "a measured one from the Crystallography Open Database"}, "values": {"lowest_optical_vibration_at_Γ_in_cm⁻¹": 125, "highest_vibration_at_Γ_without_the_longitudinal_shift_in_cm⁻¹": 125}, "notes_on_the_results": {"notes": ["Optical vibrations at Γ in cm⁻¹: 125 (×3). Its kinetic energy is 72% Se and 28% Hg.", "Each element's frequency in cm⁻¹, if one of its atoms moved in every primitive cell, all in step, with the other atoms held, as a root mean square over sites and directions: Hg 67 and Se 106. The root mean square of all the frequencies at Γ, with the three acoustic ones as zero, is 89 cm⁻¹."]}, "run_times": {"this_calculation": ["Our DFT code, revPBE+D3 DFPT Γ-point phonons with their ground state (2 atoms, 15×15×15 k-mesh): 26 s on 4 vCPUs (Intel Xeon)."]}}